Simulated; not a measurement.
{"formula": "Sr5SeS4", "space_group": "C2/m", "property": "phonon spectrum", "method": {"name": "harmonic phonons by finite displacements in r²SCAN+rVV10", "program": "The DFT code for the forces and phonopy 4.13 for the interpolation, with our own scripts for the force constants and sums", "known_error": "In our tests of r²SCAN on insulators without moments, the highest optical frequency at Γ, without any longitudinal shift, was typically 1.3% from the measured one (91 crystals) and the entropy at 298 K 1.2% (62), with nine in ten within about 6 and 4%, but one soft polar mode was 30% too low."}, "notes": ["The force constants are from frozen waves at 6 distinct wavevectors, on a superlattice that is at least 8 Å across.", "The LO–TO splitting is from Born charges and ε∞ found by perturbation theory with r²SCAN.", "The optical frequencies at Γ are without the shift of the longitudinal modes.", "On a superlattice under 10 Å across the displacements may be off by 5% or more, since it has few of the long waves on which they rest.", "The sums over the modes are given whether or not the crystal survives to each temperature, and leave out anharmonicity and thermal expansion.", "An instability between the calculated wavevectors could be missed, as could a weak one to a uniform strain.", "The Debye temperature is that of a Debye spectrum with the same mean frequency, and can lie far from the usual one, which rests on the sound waves.", "The dispersion's lines are in the reciprocal axes of the conventional cell, and run from Γ up to the wave that doubles the primitive cell. A point with * is interpolated, which is least sure for the lowest branches, and can make a real mode imaginary. At ζ = 0 the longitudinal modes have their shift for that direction. On a superlattice under 10 Å across, a low mode with * can be off by half or more, as one was in our test of HfVGe.", "Wavevectors q are in the reciprocal axes of the conventional cell.", "The remaining notes are on the crystal's structure and ground state.", "The gap in r²SCAN+rVV10 is typically 20 to 30% too narrow, by our tests."], "structure": {"cell": {"a": 14.216, "b": 4.285, "c": 10.502, "beta": 119.5}, "sites": [["Sr", "2a", 0, 0, 0], ["Sr", "4i", 0.2019, 0, 0.8045], ["Sr", "4i", 0.3969, 0, 0.6034], ["Se", "2c", 0, 0, 0.5], ["S", "4i", 0.2007, 0, 0.2981], ["S", "4i", 0.4008, 0, 0.0996]], "relaxed_in": "r²SCAN+rVV10", "starting_structure": "a calculated one from the Alexandria database"}, "values": {"has_imaginary_modes": false, "highest_frequency_cm-1": 282, "optical_frequencies_at_gamma_cm-1": [80, 86, 92, 98, 104, 104, 111, 111, 135, 142, 147, 148, 158, 160, 167, 187, 188, 188, 190, 194, 194, 196, 202, 221, 232, 237, 245], "highest_longitudinal_frequency_at_gamma_cm-1": 282, "frequencies_at_zone_boundary_cm-1": {"q = (0, 0, 1/2)": [48, 50, 51, 55, 88, 92, 98, 103, 107, 110, 111, 120, 133, 141, 142, 159, 162, 180, 188, 188, 189, 194, 196, 201, 205, 208, 227, 241, 257, 276], "q = (1, 0, 1/2)": [62, 65, 73, 78, 79, 80, 83, 88, 107, 107, 108, 113, 135, 143, 145, 153, 166, 179, 186, 189, 190, 196, 196, 196, 198, 210, 232, 236, 257, 272], "q = (1, 0, 0)": [70, 73, 76, 83, 84, 84, 85, 88, 95, 99, 117, 126, 126, 138, 143, 146, 162, 166, 186, 188, 189, 195, 195, 197, 198, 212, 238, 254, 259, 266], "q = (1/2, 1/2, 0)": [81, 82, 95, 97, 98, 104, 107, 109, 110, 118, 125, 137, 145, 147, 156, 158, 158, 164, 189, 192, 194, 198, 200, 200, 206, 209, 221, 231, 234, 245], "q = (1/2, 1/2, 1/2)": [86, 92, 93, 99, 100, 104, 106, 110, 110, 118, 119, 130, 135, 145, 153, 156, 159, 180, 189, 195, 195, 199, 200, 201, 206, 209, 221, 227, 236, 242]}, "dispersion_cm-1": {"(ζ, 0, 0)": {"ζ = 0": [0, 0, 0, 80, 86, 92, 98, 104, 104, 111, 111, 136, 142, 147, 150, 160, 161, 167, 187, 188, 189, 194, 195, 196, 202, 220, 229, 237, 245, 282], "ζ = 1/2*": [40, 43, 66, 81, 88, 88, 92, 93, 95, 107, 107, 135, 136, 143, 150, 154, 159, 168, 186, 188, 188, 195, 195, 197, 201, 215, 228, 244, 256, 276], "ζ = 1": [70, 73, 76, 83, 84, 84, 85, 88, 95, 99, 117, 126, 126, 138, 143, 146, 162, 166, 186, 188, 189, 195, 195, 197, 198, 212, 238, 254, 259, 266]}, "(0, ζ, 0)": {"ζ = 0": [0, 0, 0, 81, 86, 92, 98, 104, 104, 111, 111, 135, 145, 147, 148, 158, 160, 167, 188, 188, 190, 193, 194, 196, 202, 221, 232, 237, 245, 280], "ζ = 1/2*": [86, 88, 93, 99, 100, 103, 104, 106, 112, 114, 125, 128, 143, 148, 154, 159, 163, 166, 189, 191, 195, 200, 201, 202, 206, 208, 217, 231, 237, 242], "ζ = 1": [70, 73, 76, 83, 84, 84, 85, 88, 95, 99, 117, 126, 126, 138, 143, 146, 162, 166, 186, 188, 189, 195, 195, 197, 198, 212, 238, 254, 259, 266]}, "(0, 0, ζ)": {"ζ = 0": [0, 0, 0, 80, 86, 93, 98, 104, 104, 111, 111, 135, 142, 147, 152, 158, 160, 169, 187, 188, 190, 194, 195, 196, 202, 219, 229, 237, 245, 282], "ζ = 1/4*": [25, 27, 48, 68, 76, 94, 104, 104, 110, 111, 112, 124, 138, 142, 147, 160, 161, 175, 187, 188, 189, 194, 196, 198, 203, 214, 227, 240, 251, 280], "ζ = 1/2": [48, 50, 51, 55, 88, 92, 98, 103, 107, 110, 111, 120, 133, 141, 142, 159, 162, 180, 188, 188, 189, 194, 196, 201, 205, 208, 227, 241, 257, 276]}}, "density_of_states": {"bin_width_cm-1": 20, "percent_of_modes": [0, 0, 2, 5, 13, 15, 8, 12, 4, 16, 11, 7, 4, 2, 0]}, "mean_frequency_cm-1": 154, "mean_frequency_by_element_cm-1": {"Sr": 122, "Se": 131, "S": 200}, "debye_temperature_of_the_mean_frequency_K": 296, "widest_gap_cm-1": 0, "zero_point_energy_meV_per_atom": 28.7, "vibrational_free_energy_meV_per_atom": {"50 K": 28, "100 K": 24, "200 K": 4, "298 K": -26, "600 K": -165, "1000 K": -408}, "vibrational_entropy_J_per_K_mol_atoms": {"50 K": 3.3, "100 K": 11.8, "200 K": 25.6, "298 K": 34.8, "600 K": 51.8, "1000 K": 64.4}, "isochoric_heat_capacity_J_per_K_mol_atoms": {"50 K": 7.6, "100 K": 16.7, "200 K": 22.3, "298 K": 23.7, "600 K": 24.6, "1000 K": 24.8}, "isochoric_specific_heat_at_298_K_J_per_g_K": 0.367, "mean_on_site_force_constant_N_per_m": {"Sr": 85, "Se": 86, "S": 79}, "rms_displacement_along_one_axis_at_298_K_Å": {"Sr": 0.091, "Se": 0.09, "S": 0.092}, "rms_displacement_along_one_axis_at_0_K_Å": {"Sr": 0.042, "Se": 0.043, "S": 0.053}, "rms_displacement_by_axis_at_298_K_Å": {"Sr": {"a": 0.091, "b": 0.09, "c": 0.091}, "Se": {"a": 0.09, "b": 0.091, "c": 0.09}, "S": {"a": 0.092, "b": 0.092, "c": 0.092}}}, "ground_state": {"method": "r²SCAN+rVV10", "program": "dft", "energy_above_hull_meV_per_atom": 5, "magnetic_order": "none"}, "notes_on_the_results": {"notes": ["The zone's boundary is listed only where a wave doubles the cell. The softest mode there has 64% of its kinetic energy on Sr, 24% on Se and 12% on S, and moves the atoms mostly along b.", "The spectrum has no gap wider than 6 cm⁻¹."]}, "run_times": {"this_property": ["r²SCAN+rVV10 single point, 25 runs (10 atoms, 64 k-points): 18 to 28 s each on 4 vCPUs (AMD EPYC), summing to 8.9 min.", "r²SCAN+rVV10 single point, 66 runs (20 atoms, 32 k-points): 9 to 18 s each on 16 vCPUs (AMD EPYC), summing to 15 min.", "r²SCAN DFPT permittivity and Born charges with their ground state (10 atoms, 36 k-points, further k-points of its own for the field's response): 18 s on 16 vCPUs (AMD EPYC).", "phonopy, phonon spectrum and thermal properties from given force constants (10 atoms): 2 s on 4 vCPUs (AMD EPYC).", "phonopy, phonon density of states from given force constants (10 atoms): 2 s on 4 vCPUs (AMD EPYC).", "phonopy, phonon dispersion from given force constants (10 atoms): 2 s on 4 vCPUs (AMD EPYC).", "Together these used 4.7 vCPU-hours."]}}